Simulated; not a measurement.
{"fragment": "Al(CH3)3", "formula": "AlC3H9", "face": "Mo(111)", "about": "Part of a network of reactions for the thermal atomic layer deposition of Mo on itself. The slab was cut from the crystal at rev-vdW-DF2's lattice (a = 3.149 Å), and is 9.7 Å thick, with its lowest 50% of atoms held. In rev-vdW-DF2 its surface energy is 8% above that of the lowest face that was tried, (110). In rev-vdW-DF2's tests of this slab with Cl, CO and an adatom, a finer k-mesh than the energies' moved an energy of adsorption by up to 0.03 eV (1.5%), a wider cell (where the site was the same) by 0.010 eV (0.6%), and more held layers by 0.06 eV (3.7%), where the percentages are of those energies' mean size.", "method": "Plane-wave PAW DFT. rev-vdW-DF2 made the structures and vibrations, from starts that learned potentials proposed, and r²SCAN+rVV10, optB88-vdW and RPBE are single points on those structures. optB88-vdW is close kin to rev-vdW-DF2, so their agreement shows little, and RPBE has no dispersion, so it binds large fragments too weakly. A star marks what is adsorbed. Each fragment is alone in its cell on a clean face, where a film that grows is crowded and rough. Energies are electronic, with no zero-point energy unless they say so. The slab is Mo84, with its lowest 42 atoms held, in a cell of 1.20 nm² by 27.5 Å, with a dipole correction. Its k-mesh is 2×2 shifted for structures and 3×3 shifted for energies, which are extrapolated from a Gaussian smearing of 0.2 eV. Each energy had a search for lower electronic states. rev-vdW-DF2's also tested for a magnet, and the other methods have spin only where it found one. Free molecules and solids were relaxed in rev-vdW-DF2 too, in cells and meshes of their own, and each method has one cutoff for them and the slab. Atoms count as bonded within 1.22 times the sum of their covalent radii plus 0.1 Å, and hollows of different stacking aren't told apart. Wavenumbers are with the slab held still, so by the reduced mass the stretch of a bond to one of its atoms is too low, by up to about half where that atom is much the lighter.", "search": "The learned potential PET-MAD relaxed 112 starts, which were made by bringing the free molecule down onto the face, and as that could put its centre on the slab, 48 more that were docked. It then tried 64 changes to the lowest. Another learned potential relaxed 144 more starts. DFT relaxed 3 of the proposed structures.", "known_errors": ["Against 9 binding energies of H, O and small molecules on Ru, Rh and Ir, derived from measurements, the mean absolute error was 0.33 eV (29% of the mean size) in rev-vdW-DF2, 0.49 (43%) in r²SCAN+rVV10, 0.33 (29%) in optB88-vdW and 0.29 (25%) in RPBE. In rev-vdW-DF2, all of them were too strong. RPBE's error is mostly that of NH₃ and two alkanes, which it binds too weakly or not at all. In rev-vdW-DF2, 7 differences between them of over 0.2 eV (0.61 on average) were 25% off, and 100% had the right sign. So rev-vdW-DF2 missed our pass mark (0.2 eV and 25%, with differences under 50% off and 85% right in sign). Trends between faces are barely tested. No measured case had a halogen, a precursor or a large ligand, or was on Mo or a compound.", "In all 26 whole reactions that were checked against tabulated enthalpies (of metal halides, carbonyls and RuO₄), all four methods put the way from the gaseous precursor to the film too far uphill, by a mean 1.6 to 1.9 eV a molecule (47% to 57% of the mean size). Their spread doesn't show this error, and how it's shared among the steps is unknown.", "A random 75 early fragments were searched again, about three times as hard and from another seed. In rev-vdW-DF2 that found a state over 0.1 eV lower (3% of a mean formation energy) in 6 of them, by at most 0.8 eV. The larger ones among them had had about 50 to 65 starts on PET-MAD, where later ones have 112."], "adsorption_energy_eV": {"reaction": "Al(CH3)3(g) → Al(CH3)3*", "rev-vdW-DF2": -3.1, "r²SCAN+rVV10": -3.61, "optB88-vdW": -2.94, "RPBE": -1.87, "range": "1.74 eV, 60% of their mean size (0.67 eV without RPBE)", "signs": "agree"}, "formation_energy_eV": {"reaction": "Al(solid) + 3 CH4(g) → Al(CH3)3* + 1.5 H2(g)", "rev-vdW-DF2": -1.09, "r²SCAN+rVV10": -1.43, "optB88-vdW": -1.11, "RPBE": 0.24, "range": "1.67 eV, 173% of their mean size (0.34 eV without RPBE)", "signs": "differ, but only by RPBE's"}, "desorption": {"about": "Whole, by detailed balance with an ideal gas, assuming that every collision sticks with no barrier, on 15 sites a nm². It may react sooner. The adsorbate's atoms vibrate harmonically on a rigid slab, with imaginary modes and those under 50 cm⁻¹ raised to that, which understates the entropy of what is loosely bound.", "°C": [200, 300, 400], "rev-vdW-DF2_zero_point_change_on_adsorbing_eV": -0.0, "free_energy_of_adsorption_at_10_Pa_eV": {"rev-vdW-DF2": [-1.63, -1.33, -1.02], "r²SCAN+rVV10": [-2.14, -1.83, -1.53], "optB88-vdW": [-1.46, -1.16, -0.86], "RPBE": [-0.4, -0.09, 0.21]}, "log10_rate_constant_per_s": {"rev-vdW-DF2": [-13.4, -7.7, -3.8], "r²SCAN+rVV10": [-18.8, -12.2, -7.6], "optB88-vdW": [-11.6, -6.2, -2.5], "RPBE": [-0.2, 3.1, 5.5], "range": [18.6, 15.3, 13.1], "range_without_RPBE": [7.2, 6.0, 5.1]}}, "in_rev-vdW-DF2": {"bonded": "Al to 7 Mo; C to 1 Mo (×3)", "bonds_to_the_slab_Å": {"Al1–Mo(s)": [2.69, 2.75, 2.75, 2.76, 3.15, 3.15, 3.16], "C2–Mo(s)": [2.28], "C6–Mo(s)": [2.29], "C10–Mo(s)": [2.28]}, "own_bonds_Å": {"Al1–C2": 2.21, "Al1–C6": 2.2, "Al1–C10": 2.21}, "bader_charge_e": -0.21, "bader_charges_e": {"Al1": 1.73, "C2": -0.69, "C6": -0.69, "C10": -0.69}, "work_function_eV": {"clean": 4.27, "with_it": 3.72}, "d_band_centre_of_the_bonded_atoms_when_clean_eV": -0.17, "largest_move_of_a_slab_atom_Å": 0.12, "wavenumbers_cm-1": "111 123 125 182 187 215 220 223 237 273 274 321 398 399 406 507 509 569 606 610 610 1160 1160 1178 1357 1358 1367 1387 1389 1389 2798 2800 2804 2925 2925 2927 2969 2971 2977", "poses_and_their_eV_above_it_on_the_structures_mesh": [["Al to 7 Mo; C to 1 Mo (×3)", 0.0], ["Al to 4 Mo; C to 1 Mo (×3)", 0.79]], "structure_Å": "Al1 0.00 0.00 1.13; C2 1.82 -0.49 2.28; H3 1.13 -0.73 3.11; H4 2.44 -1.42 2.21; H5 2.45 0.35 2.63; C6 -0.49 1.82 2.28; H7 0.06 1.34 3.11; H8 -1.53 1.95 2.62; H9 0.00 2.82 2.21; C10 -1.33 -1.33 2.28; H11 -1.19 -0.62 3.11; H12 -2.44 -1.41 2.21; H13 -0.92 -2.30 2.63; Mo(s) 0.01 0.00 -1.56; Mo(s) -2.50 0.49 -0.71; Mo(s) 0.84 -2.42 -0.71; Mo(s) 1.69 1.93 -0.71; Mo(s) -0.85 2.41 0.10; Mo(s) 2.52 -0.47 0.11; Mo(s) -1.66 -1.94 0.11"}, "doubts": ["Some of these results are doubtful; see the notes after them."], "notes_on_the_results": {"doubts": ["In DFT 1 of its 3 starts didn't stay whole, and the lowest of those became Al(CH3)2* + CH3*, so this minimum may be a high and short-lived one, whose energy is no guide to how strongly the face binds it."]}, "run_times": ["a search for a fragment's poses with the learned potential PET-MAD (97 atoms): 978 s on 16 vCPUs (AMD EPYC).", "relaxations with a learned potential, and not DFT (97 atoms): 30 s on one shared H100.", "rev-vdW-DF2 relaxation of a slab, 4 runs (84 to 97 atoms): 71 to 300 s each on 16 vCPUs (AMD EPYC, Intel Xeon).", "rev-vdW-DF2 single point on a slab, with a search for lower electronic states, 3 runs (84 to 97 atoms): 73 to 1,396 s each on 16 vCPUs (AMD EPYC, Intel Xeon).", "r²SCAN+rVV10 single point on a slab, with a search for lower electronic states, 2 runs (84 to 97 atoms): 220 to 498 s each on 16 vCPUs (AMD EPYC, Intel Xeon).", "optB88-vdW single point on a slab, with a search for lower electronic states, 2 runs (84 to 97 atoms): 70 to 137 s each on 16 vCPUs (AMD EPYC, Intel Xeon).", "RPBE single point on a slab, with a search for lower electronic states, 2 runs (84 to 97 atoms): 80 to 90 s each on 16 vCPUs (AMD EPYC).", "rev-vdW-DF2 force constants of an adsorbate by finite differences in the DFT code, 3 runs (97 atoms): 651 to 1,648 s each on 16 vCPUs (AMD EPYC, Intel Xeon)."]}